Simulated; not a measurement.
{"step": "CCHCHC(O)CHC* → CCHC(O)CHCC* + H*", "face": "Mo(110)", "about": "Part of a network of reactions for the thermal atomic layer deposition of Mo on itself. The slab was cut from the crystal at rev-vdW-DF2's lattice (a = 3.149 Å), and is 6.7 Å thick, with its lowest 50% of atoms held. In rev-vdW-DF2's tests of this slab with Cl, CO and an adatom, a finer k-mesh than the energies' moved an energy of adsorption by up to 0.03 eV (1.5%), a wider cell (where the site was the same) by 0.02 eV (0.8%), and more held layers by 0.02 eV (0.9%), where the percentages are of those energies' mean size. ", "method": "Plane-wave PAW DFT in our DFT code. rev-vdW-DF2 made the structures and vibrations, from starts that learned potentials proposed, and r²SCAN+rVV10, optB88-vdW and RPBE are single points on those structures. optB88-vdW is close kin to rev-vdW-DF2, so their agreement shows little, and RPBE has no dispersion, so it binds large fragments too weakly. A star marks what is adsorbed. Each fragment is alone in its cell on a clean face, where a film that grows is crowded and rough. Energies are electronic, with no zero-point energy unless they say so. The slab is Mo64, with its lowest 32 atoms held, in a cell of 1.12 nm² by 22.5 Å, with a dipole correction. Its k-mesh is 2×2 shifted for structures and 3×3 for energies, which are extrapolated from a Gaussian smearing of 0.2 eV. Each energy had a search for lower electronic states. rev-vdW-DF2's also tested for a magnet, and the other methods have spin only where it found one. Wavenumbers are with the slab held still, so by the reduced mass the stretch of a bond to one of its atoms is too low, by up to about half where that atom is much the lighter. Reactants and products are each at their lowest found, and apart, from runs that aren't among those timed here. Atoms count as bonded within 1.22 times the sum of their covalent radii plus 0.1 Å, and hollows of different stacking aren't told apart.", "search": "The learned potential PET-MAD began 18 scans and 40 guesses with the bonds half made, and refined the lowest, which it also tried at 24 other places. Another learned potential climbed from 32 copies of the lowest tops. DFT tried 2 of the lowest paths, and a lower one may exist. Moves between sites and conformers are taken to be faster than the step. One calculator jumped between all these structures, which is the likely cause of any warning on its trajectory's energy.", "known_errors": ["Against 15 barriers of small molecules on Ru, Rh, Ir and NiAl, derived from measurements (three are those of functionals that match molecular beams, one of them RPBE), the mean absolute error was 0.41 eV (46% of the mean size) in rev-vdW-DF2, 0.50 (55%) in r²SCAN+rVV10, 0.35 (39%) in optB88-vdW and 0.16 (18%) in RPBE. On average rev-vdW-DF2 put the 7 from the gas 0.56 eV (77%) too low, the 5 splittings on the surface 0.29 eV (31%) too low and the 3 recombinations 0.28 eV (22%) too high. In rev-vdW-DF2, 29 differences between them of over 0.2 eV (0.87 on average) were 58% off, and 86% had the right sign. So rev-vdW-DF2 missed our pass mark (0.2 eV and 25%, with differences under 50% off and 85% right in sign). RPBE met it. Trends between faces are barely tested. No measured case had a halogen, a precursor or a large ligand, or was on Mo or a silicide.", "A random 162 steps were searched again on PET-MAD alone, about three times as hard and from another seed. In rev-vdW-DF2 its top was over 0.1 eV lower (about 14% of a typical barrier) in 24, and that much higher in 11. Only 10 of the lower ones were converged saddles that lead to the products, and those were at most 0.5 eV lower.", "As a test of the program alone, VASP made r²SCAN+rVV10 single points on the same structures for 1099 steps of smaller fragments without spin. Its barriers differed from our DFT code's by a mean 0.004 eV (0.6% of their mean size), and by at most 0.03."], "outcome": "The top is a saddle that was converged on DFT's forces, with a negative curvature along its mode. DFT relaxations from its two sides gave the structures before and after it. Those could stop at 0.05 eV/Å, so either may be a shelf and no true minimum.", "top_above_the_reactants_eV": {"rev-vdW-DF2": 0.86, "r²SCAN+rVV10": 0.88, "optB88-vdW": 0.93, "RPBE": 0.94, "range": "0.08 eV, 9% of their mean size (0.07 eV without RPBE)"}, "reaction_energy_eV": {"rev-vdW-DF2": -0.08, "r²SCAN+rVV10": -0.15, "optB88-vdW": -0.01, "RPBE": -0.04, "range": "0.14 eV, of values near zero (0.14 eV without RPBE)", "signs": "too near zero to tell"}, "rates": {"about": "By transition-state theory, at kT/h over the highest in free energy of the top and the two sides, with no tunnelling, diffusion or count of equivalent paths. Where two fragments meet, a constant is per site, and is to be multiplied by both coverages. The adsorbate's atoms vibrate harmonically on a rigid slab, with imaginary modes and those under 50 cm⁻¹ raised to that, which understates the entropy of what is loosely bound.", "°C": [200, 300, 400], "forward": {"rev-vdW-DF2_zero_point_change_to_the_top_eV": -0.16, "rev-vdW-DF2_prefactor_over_the_top_at_300_°C_per_s": "9.6e+12", "log10_rate_constant_per_s": {"rev-vdW-DF2": [5.5, 6.8, 7.8], "r²SCAN+rVV10": [5.3, 6.7, 7.7], "optB88-vdW": [4.7, 6.2, 7.3], "RPBE": [4.6, 6.1, 7.2], "range": [0.9, 0.7, 0.6], "range_without_RPBE": [0.8, 0.6, 0.5]}}, "backward": {"rev-vdW-DF2_zero_point_change_to_the_top_eV": -0.02, "rev-vdW-DF2_prefactor_over_the_top_at_300_°C_per_s": "1.0e+13", "log10_rate_constant_per_s": {"rev-vdW-DF2": [3.1, 4.9, 6.1], "r²SCAN+rVV10": [2.2, 4.1, 5.5], "optB88-vdW": [3.2, 4.9, 6.2], "RPBE": [2.7, 4.6, 5.9], "range": [1.0, 0.8, 0.7], "range_without_RPBE": [1.0, 0.8, 0.7]}}}, "in_rev-vdW-DF2": {"apart": {"CCHCHC(O)CHC*": "C to 3 Mo (×2); C to 1 Mo (×3); O to 2 Mo; C to 2 Mo", "CCHC(O)CHCC*": "C to 3 Mo (×3); C to 1 Mo (×3); O to 2 Mo", "H*": "H to 3 Mo"}, "along_the_path": {"before": {"eV_against_the_top_on_the_structures_mesh": -0.77, "parting_C2–H3_Å": 1.1, "bonded": "C to 3 Mo (×2); C to 2 Mo; C to 1 Mo (×3); O to 2 Mo"}, "top": {"eV_against_the_top_on_the_structures_mesh": 0.0, "parting_C2–H3_Å": 1.53, "bonded": "C to 3 Mo (×2); C to 2 Mo; H to 1 Mo; C to 1 Mo (×3); O to 2 Mo"}, "after": {"eV_against_the_top_on_the_structures_mesh": -0.92, "parting_C2–H3_Å": 3.15, "bonded": "C to 3 Mo (×3); H to 3 Mo; C to 1 Mo (×3); O to 2 Mo"}}, "at_the_top": {"bonds_to_the_slab_Å": {"C1–Mo(s)": [2.09, 2.19, 2.19], "C2–Mo(s)": [2.19, 2.42], "H3–Mo(s)": [1.82], "C4–Mo(s)": [2.3], "C6–Mo(s)": [2.56], "O7–Mo(s)": [2.1, 2.17], "C8–Mo(s)": [2.32], "C10–Mo(s)": [2.05, 2.18, 2.23]}, "own_bonds_Å": {"C1–C2": 1.38, "C2–C4": 1.45, "C4–C6": 1.43, "C6–O7": 1.37, "C6–C8": 1.47, "C8–C10": 1.44}, "bader_charge_e": -2.81, "bader_charges_e": {"C1": -0.71, "C2": -0.34, "C4": -0.12, "C6": 0.45, "O7": -1.1, "C8": -0.13, "C10": -0.83}, "work_function_eV": {"clean": 4.84, "with_it": 4.63}, "d_band_centre_of_the_bonded_atoms_when_clean_eV": -0.21, "largest_move_of_a_slab_atom_Å": 0.21, "wavenumbers_cm-1": "968i 184 220 281 320 331 368 390 408 430 475 491 534 558 590 675 710 721 754 859 943 1119 1136 1190 1278 1353 1398 1616 3027 3083", "structure_Å": "C1 0.00 0.00 1.38; C2 0.77 -1.08 1.76; H3 0.17 -2.48 1.63; C4 2.08 -1.43 2.27; H5 2.23 -2.41 2.73; C6 3.19 -0.55 2.10; O7 2.88 0.72 1.68; C8 4.62 -0.82 2.25; H9 4.97 -1.49 3.04; C10 5.49 0.00 1.45; Mo(s) -0.57 -1.71 0.14; Mo(s) -1.35 0.95 0.11; Mo(s) 1.42 1.09 0.12; Mo(s) 2.31 -1.70 -0.01; Mo(s) 4.14 1.09 0.04; Mo(s) 5.00 -1.64 0.10; Mo(s) 6.79 0.90 0.15"}}, "run_times": ["a search for a fragment's poses with the learned potential PET-MAD (74 atoms): 752 s on 16 vCPUs (Intel Xeon).", "a search for a step's saddles with the learned potential PET-MAD (74 atoms): 320 s on 16 vCPUs (Intel Xeon).", "rev-vdW-DF2 search for a saddle and its ends in our DFT code, with the learned potential PET-MAD choosing the steps (74 atoms): 1,472 s on 16 vCPUs (Intel Xeon).", "rev-vdW-DF2 relaxation of a slab in our DFT code (64 atoms): 29 s on 16 vCPUs (AMD EPYC).", "rev-vdW-DF2 single point on a slab in our DFT code, with a search for lower electronic states, 3 runs (64 to 74 atoms): 19 to 260 s each on 16 vCPUs (AMD EPYC).", "r²SCAN+rVV10 single point on a slab in our DFT code, with a search for lower electronic states, 2 runs (64 to 74 atoms): 123 to 250 s each on 16 vCPUs (AMD EPYC, Intel Xeon).", "optB88-vdW single point on a slab in our DFT code, with a search for lower electronic states, 2 runs (64 to 74 atoms): 37 to 117 s each on 16 vCPUs (AMD EPYC, Intel Xeon).", "RPBE single point on a slab in our DFT code, with a search for lower electronic states, 2 runs (64 to 74 atoms): 32 to 43 s each on 16 vCPUs (AMD EPYC).", "searches for saddles and their ends with a learned potential, and not DFT (74 atoms): 21 s on one shared H100.", "rev-vdW-DF2 force constants of an adsorbate by finite differences in our DFT code, 2 runs (74 atoms): 398 to 546 s each on 16 vCPUs (AMD EPYC)."]}